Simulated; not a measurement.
{"material": "amorphous SiO₂/largely crystalline HfO₂ with an oxide layer of 50% Ca and 50% U", "family": "dipole layers between amorphous silica and largely crystalline hafnia", "design": {"dopant": "U", "codopant": "Ca", "share": 50}, "added_cations_1e14_per_cm2": {"Ca": 3.63, "U": 3.63}, "method": "Learned potentials made this structure. NEP89 quenched the two films, and PET-MAD relaxed them, and then, with every mass set to 25 u, melted the middle of the stack at 5000 K, held it at 3200 K for 4.5 ps, cooled it to 1400 K in 9 ps and then to 100 K, and relaxed it. r²SCAN at 500 eV (PAW, Γ point, dipole correction) then relaxed it for up to 12 steps, towards 0.12 eV/Å. Atoms tagged 0 stayed where the potentials put them, and those tagged 2 moved as one body. The undoped stacks' and crystalline oxides' values were calculated beforehand in the DFT code, with the same PAW files. A threshold shift is the vacuum step of a blank, which is the same stack with a layer of HfO₂, less this stack's.", "check_against_measurements": "This method missed its check: for six elements, differences between mean shifts were 0.32 V off, where 0.25 was allowed and predicting no change gives 0.44. That supports a large change's direction, and not its size. The other quantities are unchecked. No measured shift was compared for Ca. No measured shift was compared for U.", "limits": "There is no silicon channel, gate metal or fixed charge, and the layer was put at the interface by hand. The potentials have no explicit long-range electrostatics. PET-MAD's energies favour large dipoles more than r²SCAN's do, so it probably exaggerates differences between layers. The slab's free faces can set its gap. The melt's height is fixed by an assumed volume for each oxide, which the added thickness mostly repeats.", "note": "This is one small glass. Its step scatters from glass to glass by 0.6 to 1.2 V, depending on the layer, so only the mean of many is a prediction. A state's shares are as the DFT code divides it among the atoms, and another division would give other shares.", "zero_of_the_shifts": "The blank only adds HfO₂ to HfO₂, which should shift nothing, yet its vacuum step lies 0.26 ± 0.05 V from that of the stack with no layer, for an unknown cause. So the zero of these shifts is unsure by about that much, and those from the blank were mostly more negative than the measured ones.", "threshold_shift_of_all_cells_V": {"mean": -0.321, "standard_error": 0.074, "cells": 124, "mean_from_the_stack_with_no_layer": -0.041}, "r2SCAN": {"vacuum_step_hafnia_less_silica_eV": -0.127, "slab_gap_eV": 0.784, "highest_filled_state_shares": {"O": 0.96, "Si": 0.0, "Hf": 0.04, "U": 0.0, "Ca": 0.0}, "lowest_empty_state_shares": {"O": 0.13, "Si": 0.0, "Hf": 0.0, "U": 0.86, "Ca": 0.0}, "threshold_shift_V": -0.669, "largest_force_left_eV_per_angstrom": 1.202, "dopants": {"Ca": {"effective_coordination_number": 5.51, "oxygen_bond_angstrom": 2.381, "share_of_its_oxygens_on_Si": 0.3, "share_of_its_oxygens_on_Hf": 0.7}, "U": {"effective_coordination_number": 4.32, "oxygen_bond_angstrom": 2.017, "share_of_its_oxygens_on_Si": 0.06, "share_of_its_oxygens_on_Hf": 0.78}}, "Si_O_Si_bridges": 42, "oxygens_on_one_Si": 13, "O_O_bonds": 0}, "structure_from_the_learned_potentials": {"cell_angstrom": [10.5, 10.5, 29.0], "elements": "O Si O O Si O O O Si O O O Si Si O O Si O O Si Si Si O O O O O O O Si Si O O Si O Si Si O Si O O O O O O O Si O O Si O Si O Si O Si O O O Si O O O Si O O Si Si O O O O O O Hf O O Hf O Hf O Hf O O Hf O O O O O O Hf O O Hf Hf O O Hf O Hf O O O O O O Hf Hf Hf O Hf O Hf Hf O Hf O O O O Hf O O O Hf Hf O O Hf O O O Hf O O Hf O O O Hf O O O O O O U O O O U O O O O U O U O O Ca O Ca Ca O O Ca", "tags": "111010011110011110000000011011011100110100001000111110100110100100001011222122221211212122112121111122112111112221121122112212211222121112221221111111111111111111111111", "positions_angstrom": [[8.961, 9.048, 13.169], [9.723, 9.735, 11.902], [5.901, 6.052, 8.924], [5.727, 4.44, 7.092], [6.102, 8.086, 10.796], [9.86, 3.636, 5.692], [4.069, 10.345, 7.431], [7.491, 7.697, 10.008], [0.2, 2.088, 11.61], [7.06, 3.905, 9.546], [6.534, 5.883, 14.528], [3.89, 1.062, 5.088], [5.192, 7.603, 5.876], [5.9, 0.76, 10.717], [0.93, 5.41, 10.186], [3.188, 5.865, 8.979], [1.627, 6.339, 9.082], [2.062, 2.992, 5.441], [9.553, 6.292, 5.85], [6.739, 4.906, 8.25], [4.602, 10.347, 5.886], [10.162, 10.208, 6.318], [0.714, 2.523, 7.629], [4.682, 3.587, 5.004], [3.867, 2.398, 7.347], [9.863, 3.248, 16.841], [1.974, 1.369, 12.045], [0.279, 1.008, 5.521], [8.797, 2.1, 8.835], [8.478, 8.644, 9.165], [3.622, 2.554, 5.727], [1.646, 7.878, 9.677], [4.588, 1.178, 11.605], [8.398, 2.97, 17.547], [6.201, 0.14, 6.053], [4.479, 6.776, 8.72], [2.014, 8.388, 11.172], [0.538, 1.632, 10.067], [4.22, 1.172, 8.373], [3.074, 1.145, 9.516], [7.399, 4.626, 5.116], [4.439, 8.884, 5.178], [8.222, 4.952, 7.563], [5.248, 6.187, 5.082], [5.632, 1.133, 9.143], [1.017, 6.368, 7.558], [5.783, 4.693, 5.5], [9.318, 7.638, 8.186], [4.372, 7.08, 15.416], [2.949, 8.447, 18.746], [3.056, 9.604, 11.174], [3.08, 0.727, 11.094], [0.683, 8.985, 11.945], [8.778, 4.847, 6.017], [6.212, 9.71, 11.02], [7.301, 9.563, 6.556], [8.658, 9.953, 5.777], [0.719, 3.307, 12.538], [2.425, 7.173, 12.176], [10.303, 7.266, 6.942], [7.174, 1.69, 11.07], [10.142, 0.188, 7.872], [4.367, 7.405, 7.247], [8.064, 2.75, 10.132], [7.586, 9.566, 8.159], [0.325, 8.695, 6.288], [10.347, 1.604, 8.64], [0.586, 2.57, 6.013], [9.23, 3.119, 11.197], [6.732, 8.081, 6.154], [9.227, 9.505, 10.352], [4.725, 7.896, 9.889], [8.625, 9.404, 21.981], [5.126, 6.681, 22.18], [1.626, 8.155, 23.566], [1.39, 6.344, 15.637], [3.368, 1.759, 23.99], [10.372, 0.318, 22.46], [5.119, 4.151, 21.984], [10.372, 5.567, 22.467], [6.749, 0.092, 20.003], [5.128, 8.154, 23.571], [3.366, 0.567, 20.322], [3.085, 4.62, 12.81], [6.874, 0.317, 22.467], [3.479, 9.893, 18.153], [6.872, 1.756, 23.995], [3.324, 9.684, 14.806], [10.376, 9.45, 23.933], [1.624, 6.68, 22.178], [9.382, 7.899, 19.15], [5.025, 2.557, 16.554], [1.622, 1.431, 22.174], [10.164, 0.264, 20.245], [8.62, 2.903, 23.571], [1.407, 2.513, 17.114], [1.445, 2.475, 19.282], [6.886, 5.914, 20.335], [3.154, 5.68, 16.504], [4.941, 2.488, 18.578], [1.62, 2.903, 23.568], [6.879, 9.45, 23.944], [0.914, 0.631, 17.625], [8.226, 4.114, 18.666], [3.375, 7.011, 23.99], [9.868, 0.812, 12.267], [3.374, 5.263, 20.307], [5.01, 6.193, 19.688], [1.352, 5.141, 12.142], [1.498, 0.376, 19.493], [10.372, 1.756, 23.991], [3.374, 5.568, 22.465], [8.625, 6.681, 22.179], [10.393, 4.927, 15.444], [1.66, 4.343, 19.853], [8.622, 1.434, 22.178], [8.694, 5.834, 19.416], [10.498, 5.375, 20.236], [3.378, 9.453, 23.942], [10.377, 7.008, 23.994], [5.484, 0.502, 17.042], [8.53, 10.327, 19.163], [5.131, 9.401, 21.985], [5.124, 1.43, 22.181], [8.635, 7.257, 15.584], [8.627, 8.154, 23.568], [6.873, 5.566, 22.468], [6.153, 7.163, 12.091], [0.005, 5.927, 13.443], [3.373, 0.317, 22.464], [6.863, 4.199, 23.945], [1.63, 9.402, 21.981], [4.279, 4.249, 15.666], [5.12, 2.905, 23.57], [8.684, 9.476, 17.277], [6.522, 8.799, 15.13], [4.99, 0.631, 19.109], [8.614, 4.153, 21.987], [6.877, 7.007, 23.996], [1.62, 4.152, 21.984], [8.404, 9.311, 15.142], [10.365, 4.199, 23.941], [3.369, 4.202, 23.942], [1.331, 3.632, 15.323], [8.402, 1.525, 18.254], [1.421, 8.786, 19.18], [6.679, 3.876, 12.959], [7.422, 2.556, 14.053], [9.985, 5.98, 17.474], [2.7, 7.514, 17.464], [0.144, 8.951, 15.737], [6.599, 6.573, 16.239], [4.875, 5.734, 17.792], [4.036, 7.901, 19.782], [2.099, 4.483, 17.848], [8.845, 4.083, 14.377], [4.533, 9.262, 16.12], [7.377, 6.715, 17.934], [10.379, 7.98, 17.416], [7.153, 3.127, 16.46], [5.564, 1.932, 14.581], [8.12, 5.792, 12.842], [5.541, 8.38, 17.432], [4.547, 6.187, 13.228], [2.922, 2.683, 13.89], [8.212, 0.916, 14.802], [3.113, 1.904, 16.302], [1.148, 7.914, 14.027]]}, "structure_after_r2SCAN": {"cell_angstrom": [10.5, 10.5, 29.0], "elements": "O Si O O Si O O O Si O O O Si Si O O Si O O Si Si Si O O O O O O O Si Si O O Si O Si Si O Si O O O O O O O Si O O Si O Si O Si O Si O O O Si O O O Si O O Si Si O O O O O O Hf O O Hf O Hf O Hf O O Hf O O O O O O Hf O O Hf Hf O O Hf O Hf O O O O O O Hf Hf Hf O Hf O Hf Hf O Hf O O O O Hf O O O Hf Hf O O Hf O O O Hf O O Hf O O O Hf O O O O O O U O O O U O O O O U O U O O Ca O Ca Ca O O Ca", "tags": "111010011110011110000000011011011100110100001000111110100110100100001011222122221211212122112121111122112111112221121122112212211222121112221221111111111111111111111111", "positions_angstrom": [[8.673, 9.155, 12.841], [9.698, 9.81, 11.759], [5.919, 6.076, 8.914], [5.727, 4.44, 7.092], [6.064, 8.197, 10.79], [9.86, 3.636, 5.692], [4.069, 10.345, 7.431], [7.503, 7.764, 10.086], [0.173, 2.155, 11.581], [7.039, 3.902, 9.522], [6.534, 5.938, 14.586], [3.89, 1.062, 5.088], [5.192, 7.603, 5.876], [5.861, 0.854, 10.717], [0.868, 5.471, 10.152], [3.181, 5.889, 9.006], [1.621, 6.374, 9.072], [2.062, 2.992, 5.441], [9.553, 6.292, 5.85], [6.739, 4.906, 8.25], [4.602, 10.347, 5.886], [10.162, 10.208, 6.318], [0.714, 2.523, 7.629], [4.682, 3.587, 5.004], [3.867, 2.398, 7.347], [9.682, 3.61, 16.603], [1.929, 1.406, 12.01], [0.279, 1.008, 5.521], [8.782, 2.083, 8.844], [8.475, 8.65, 9.146], [3.622, 2.554, 5.727], [1.628, 7.928, 9.631], [4.538, 1.228, 11.594], [8.214, 3.294, 17.29], [6.201, 0.14, 6.053], [4.479, 6.776, 8.72], [1.958, 8.427, 11.133], [0.538, 1.662, 10.056], [4.22, 1.172, 8.373], [3.059, 1.134, 9.494], [7.399, 4.626, 5.116], [4.439, 8.884, 5.178], [8.222, 4.952, 7.563], [5.248, 6.187, 5.082], [5.628, 1.206, 9.141], [1.017, 6.368, 7.558], [5.783, 4.693, 5.5], [9.318, 7.638, 8.186], [4.378, 7.499, 15.009], [2.675, 8.989, 18.177], [3.007, 9.636, 11.175], [3.041, 0.756, 11.076], [0.621, 9.015, 11.919], [8.778, 4.847, 6.017], [6.2, 9.813, 10.968], [7.301, 9.563, 6.556], [8.658, 9.953, 5.777], [0.693, 3.396, 12.467], [2.37, 7.238, 12.143], [10.303, 7.266, 6.942], [7.108, 1.806, 11.123], [10.142, 0.188, 7.872], [4.367, 7.405, 7.247], [8.05, 2.778, 10.119], [7.586, 9.566, 8.159], [0.325, 8.695, 6.288], [10.347, 1.604, 8.64], [0.586, 2.57, 6.013], [9.205, 3.122, 11.184], [6.732, 8.081, 6.154], [9.285, 9.587, 10.208], [4.733, 7.938, 9.852], [8.228, 9.831, 21.62], [4.728, 7.108, 21.819], [1.229, 8.582, 23.204], [1.196, 6.714, 15.456], [2.97, 2.186, 23.628], [9.975, 0.746, 22.098], [4.721, 4.578, 21.622], [9.975, 5.994, 22.105], [6.407, 0.573, 19.754], [4.73, 8.581, 23.209], [2.972, 1.002, 19.99], [3.026, 4.669, 12.588], [6.476, 0.744, 22.106], [3.287, 10.479, 17.792], [6.474, 2.184, 23.634], [3.169, 10.229, 14.46], [9.978, 9.877, 23.572], [1.226, 7.107, 21.817], [9.022, 8.391, 18.846], [4.868, 3.112, 16.336], [1.225, 1.858, 21.812], [9.822, 0.666, 19.904], [8.222, 3.33, 23.209], [1.246, 2.908, 16.822], [1.163, 2.886, 18.955], [6.494, 6.343, 19.986], [2.932, 6.119, 16.309], [4.651, 3.058, 18.346], [1.223, 3.33, 23.206], [6.481, 9.877, 23.582], [0.683, 1.071, 17.244], [7.986, 4.424, 18.429], [2.978, 7.438, 23.628], [9.886, 0.844, 12.226], [2.958, 5.752, 19.96], [4.606, 6.706, 19.48], [1.272, 5.278, 12.1], [1.133, 0.788, 19.144], [9.975, 2.183, 23.63], [2.976, 5.994, 22.103], [8.227, 7.108, 21.818], [10.244, 5.245, 15.193], [1.279, 4.769, 19.541], [8.225, 1.861, 21.816], [8.304, 6.182, 19.146], [10.151, 5.829, 19.892], [2.98, 9.88, 23.58], [9.979, 7.435, 23.633], [5.379, 1.057, 16.892], [8.172, 10.653, 18.938], [4.733, 9.828, 21.623], [4.726, 1.857, 21.82], [8.305, 7.793, 15.236], [8.229, 8.581, 23.206], [6.475, 5.993, 22.107], [6.058, 7.38, 12.144], [-0.114, 6.157, 13.307], [2.975, 0.744, 22.102], [6.466, 4.626, 23.583], [1.232, 9.829, 21.619], [4.076, 4.761, 15.42], [4.722, 3.332, 23.208], [8.39, 9.919, 16.925], [6.274, 9.499, 14.757], [4.671, 1.22, 18.935], [8.217, 4.58, 21.625], [6.48, 7.434, 23.634], [1.223, 4.579, 21.623], [8.212, 9.865, 14.716], [9.968, 4.626, 23.579], [2.971, 4.629, 23.58], [1.188, 3.977, 15.042], [8.181, 1.837, 17.975], [1.121, 9.209, 18.557], [6.426, 4.282, 12.615], [7.215, 3.028, 13.734], [9.716, 6.367, 17.139], [2.752, 8.249, 16.748], [-0.179, 9.316, 15.335], [6.17, 7.23, 15.956], [4.611, 6.309, 17.548], [3.632, 8.39, 19.31], [1.861, 4.944, 17.555], [8.673, 4.381, 14.124], [4.419, 10.03, 15.828], [7.29, 7.053, 17.552], [9.804, 8.352, 17.006], [6.986, 3.454, 16.189], [5.351, 2.413, 14.356], [8.11, 6.682, 12.957], [5.44, 8.941, 17.108], [4.651, 5.971, 13.106], [2.79, 2.788, 13.698], [8.081, 1.383, 14.458], [3.016, 2.279, 16.058], [1.552, 8.429, 14.077]]}, "run_times": ["melt and quench of 2 cells with the learned potential PET-MAD, 64 runs (168 atoms): 3,967 to 7,503 s each on 4 vCPUs (AMD EPYC).", "r²SCAN relaxation, 128 runs (168 atoms): 435 to 2,648 s each on 16 vCPUs (AMD EPYC, Intel Xeon).", "HSE06 single point, 4 runs (168 atoms): 721 to 2,052 s each on 16 vCPUs (AMD EPYC, Intel Xeon)."]}